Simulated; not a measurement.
{"formula": "Sr2GdTaO6", "space_group": "C2/m", "property": "Bader charges", "method": {"name": "r²SCAN, with Bader's analysis of the density", "program": "our DFT code", "known_error": "In our tests on over 100 crystals, our DFT code's and VASP's mean charges of an element differed by 0.01 e in the median, and by about 0.3 e at most, in perchlorates, where our DFT code's match a calculation with all the electrons."}, "notes": ["A Bader charge is not an oxidation state: in a salt it's usually smaller, and in an alloy it also counts how the atoms share the space.", "Our own script averages the atoms' charges, and gives any maximum of the density on a bond between two like atoms of a non-metal or metalloid to those atoms.", "The values leave out spin–orbit coupling.", "The remaining notes are on the crystal's structure and ground state.", "In a wide-gap oxide of Ti, V, Nb, Ta, Mo or W, the gap in r²SCAN is typically 0 to 15% below the measured edge of absorption, by our tests.", "r²SCAN can choose the wrong magnetic order, or give one to a crystal that really has none."], "caution": "The crystal's structure or ground state is in some doubt; see the notes after the results.", "structure": {"cell": {"a": 10.093, "b": 5.884, "c": 5.915, "beta": 124.88}, "sites": [["Sr", "4i", 0.2475, 0, 0.7325], ["Gd", "2a", 0, 0, 0], ["Ta", "2d", 0, 0.5, 0.5], ["O", "4i", 0.2693, 0, 0.1754], ["O", "8j", 0.0529, 0.2631, 0.3221]], "relaxed_in": "r²SCAN", "starting_structure": "a calculated one from the Open Quantum Materials Database"}, "values": {"mean_charges_e": {"Sr": 1.62, "Gd": 2.12, "Ta": 3.01, "O": -1.4}, "mean_basin_volumes_Å3": {"Sr": 17.0, "Gd": 14.1, "Ta": 8.9, "O": 14.5}}, "ground_state": {"method": "r²SCAN", "program": "our DFT code", "energy_above_hull_meV_per_atom": 10, "magnetic_order": "ferromagnetic", "kind_of_order_is_decided_in_this_method": false}, "notes_on_the_results": {"notes": ["The remaining notes are on the crystal's structure and ground state.", "The crystal lies 10 meV per atom above another structure of this formula, one from the Materials Project in space group P2_1/c.", "The magnetic order is undecided, since the lowest states are too close to rank with confidence.", "The gap depends on the order: in r²SCAN and on the same k-points, another state, with opposed spins and no net moment, has a gap that is 0.18 eV wider."]}, "run_times": {"this_property": ["Our DFT code, r²SCAN single point with Bader charges (10 atoms, 384 k-points, spin-polarised): 30 s on 16 vCPUs (Intel Xeon)."]}}